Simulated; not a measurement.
{"formula": "Rb2OsBr4Cl2", "space_group": "C2/m", "property": "Bader charges", "method": {"name": "r²SCAN+rVV10, with Bader's analysis of the density", "program": "our DFT code", "known_error": "In our tests on over 100 crystals, our DFT code's and VASP's mean charges of an element differed by 0.01 e in the median, and by about 0.3 e at most, in perchlorates, where our DFT code's match a calculation with all the electrons."}, "notes": ["A Bader charge is not an oxidation state: in a salt it's usually smaller, and in an alloy it also counts how the atoms share the space.", "Our own script averages the atoms' charges, and gives any maximum of the density on a bond between two like atoms of a non-metal or metalloid to those atoms.", "The values leave out spin–orbit coupling.", "The remaining notes are on the crystal's structure and ground state.", "Without a U, the gap in r²SCAN+rVV10 of a compound with moments on an open d shell can be several times too narrow.", "The magnetic orders were compared without spin–orbit coupling, which is strong on Os, and can change which is lowest.", "r²SCAN+rVV10 can choose the wrong magnetic order, or give one to a crystal that really has none."], "caution": "The crystal's structure or ground state is in some doubt; see the notes after the results.", "values": {"mean_charges_e": {"Rb": 0.86, "Os": 1.29, "Br": -0.5, "Cl": -0.51}, "mean_basin_volumes_Å3": {"Rb": 27.6, "Os": 14.8, "Br": 35.0, "Cl": 28.7}}, "structure": {"cell": {"a": 12.26, "b": 7.265, "c": 6.121, "beta": 101.01}, "sites": [["Rb", "4i", 0.3522, 0, 0.2248], ["Os", "2a", 0, 0, 0], ["Br", "8j", 0.1049, 0.245, 0.2455], ["Cl", "4i", 0.1356, 0, 0.7874]], "relaxed_in": "r²SCAN+rVV10", "starting_structure": "a calculated one from the Alexandria database"}, "ground_state": {"method": "r²SCAN+rVV10", "program": "our DFT code", "energy_above_hull_meV_per_atom": 31, "magnetic_order": "antiferromagnetic"}, "notes_on_the_results": {"notes": ["The remaining notes are on the crystal's structure and ground state.", "By the formula's charges, its Os has four 5d electrons, and in an octahedron spin–orbit coupling usually leaves such an ion with no moment (J = 0). So the real crystal may well have no moments on Os, and no order of them. In our tests K₂OsBr₆ and Ba₂YIrO₆ kept their moments even with the coupling, though both are really non-magnetic (Warzanowski et al., doi:10.1103/PhysRevB.108.125120, 2023; and Hammerath et al., arXiv:1707.06027, 2017)."]}, "run_times": {"this_property": ["Our DFT code, r²SCAN+rVV10 single point with Bader charges (18 atoms, 72 k-points, spin-polarised): 22 s on 16 vCPUs (AMD EPYC)."]}}